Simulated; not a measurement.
{"formula": "Au4ZnIn2Sn3", "space_group": "P3m1", "property": "relaxed structure and formation energy", "method": {"name": "r²SCAN", "program": "our DFT code", "known_error": "On alloys and other crystals with few anions or none in our tests, it missed measured formation enthalpies by 0.05 eV per atom and volumes by 1.5% on average. Its competing phases and elements may have used any of our builds. Put on one zero, their energies agreed within 0.13 meV per atom in nine of ten, but about one magnetic run in fifty ended in another state."}, "notes": ["A learned potential took the relaxation's first steps, and DFT finished it. No distortion of lower symmetry was looked for, except any that an order of spins or orbitals brings, so the crystal may be unstable against one.", "The values with spin–orbit coupling rest on a further run, with no atom moved. All the others leave it out. In our tests on six compounds, our DFT code and VASP differed by 0.01 eV per atom on average in the coupling's effect on the formation energy.", "The hull is built from a list of measured and predicted phases of these elements, in the same method. Most of those were relaxed by a learned potential and then loosely by DFT, which in a few left the potential's cell as it was.", "In our tests the cohesive energies of 22 transition metals missed by 0.4 eV per atom on average, and a compound carries its elements' errors in proportion.", "The states at the Fermi level are averaged over about 0.1 eV.", "A label such as Au1 counts that element's sites, in the structure's order.", "Our list of phases has no other structure of this formula, so none was compared.", "r²SCAN puts grey tin, the reference for Sn, about 0.1 eV per atom too far below white tin, the metal (against the real difference in Mehl et al., arXiv:2010.07168). So a metal's formation energy can be about 0.1 eV too high for each Sn atom, as our fit to measured intermetallics also finds, with a wide scatter. That changes its energy above the hull only where elemental Sn is a competing phase."], "values": {"formation_energy_eV_per_atom": -0.175, "energy_above_hull_meV_per_atom": 23, "cohesive_energy_eV_per_atom": 3.15, "band_gap_eV": 0.0, "states_at_fermi_level_per_eV_per_atom": 0.34, "unenhanced_sommerfeld_coefficient_mJ_per_K2_per_mol_of_atoms": 0.8, "density_g_per_cm3": 10.55, "volume_Å3_per_atom": 22.66, "magnetic_order": "none", "formation_energy_with_spin_orbit_eV_per_atom": -0.188, "band_gap_with_spin_orbit_eV": 0.0, "states_at_fermi_level_with_spin_orbit_per_eV_per_atom": 0.34, "dimensions_of_bonding": 3, "is_polar": true, "nearest_neighbours_Å": {"Au–In": 2.68, "Au–Zn": 2.72, "Au–Sn": 2.76}, "neighbours": {"Au1": "3 In at 2.76 Å, 1 Au at 2.84 Å and 4 Sn (1 at 2.88 and 3 at 2.95 Å)", "Au2": "1 Zn at 2.72 Å, 3 In at 2.76 Å, 1 Au at 2.84 Å and 3 Sn at 2.91 Å", "Au3": "1 In at 2.68 Å, 3 Zn at 2.75 Å, 1 Au at 2.82 Å and 3 Sn at 2.82 Å", "Au4": "6 Sn (3 at 2.76 and 3 at 3.04 Å), 1 Au at 2.82 Å and 1 In at 2.88 Å", "Zn": "4 Au (1 at 2.72 and 3 at 2.75 Å), 3 In at 3.07 Å and 3 Sn at 3.36 Å", "In1": "4 Au (1 at 2.68 and 3 at 2.76 Å), 3 Zn at 3.07 Å and 3 Sn at 3.52 Å", "In2": "4 Au (3 at 2.76 and 1 at 2.88 Å) and 6 Sn (3 at 3.17 and 3 at 3.56 Å)", "Sn1": "4 Au (3 at 2.76 and 1 at 2.88 Å) and 3 In at 3.17 Å", "Sn2": "6 Au (3 at 2.91 and 3 at 2.95 Å) and 6 In (3 at 3.52 and 3 at 3.56 Å)", "Sn3": "6 Au (3 at 2.82 and 3 at 3.04 Å) and 3 Zn at 3.36 Å"}, "shortest_distances_of_other_pairs_Å": {"Sn–Sn": 3.69}, "lowest_mixture_of_other_formulas": [{"formula": "Au2Sn3", "space_group": "Pnma", "share_of_atoms": 0.5, "formation_energy_eV_per_atom": -0.115, "structure_is_from": "our own calculations"}, {"formula": "AuIn2", "space_group": "Fm-3m", "share_of_atoms": 0.3, "formation_energy_eV_per_atom": -0.312, "structure_is_from": "the Materials Project"}, {"formula": "AuZn", "space_group": "P2_13", "share_of_atoms": 0.2, "formation_energy_eV_per_atom": -0.232, "structure_is_by_analogy": true}], "energy_above_that_mixture_meV_per_atom": 23}, "structure": {"cell": {"a": 4.44, "c": 13.272}, "sites": [["Au", "1a", 0, 0, 0], ["Au", "1a", 0, 0, 0.2142], ["Au", "1b", "1/3", "2/3", 0.494], ["Au", "1b", "1/3", "2/3", 0.7062], ["Zn", "1a", 0, 0, 0.4189], ["In", "1b", "1/3", "2/3", 0.2919], ["In", "1b", "1/3", "2/3", 0.9235], ["Sn", "1a", 0, 0, 0.7829], ["Sn", "1c", "2/3", "1/3", 0.11], ["Sn", "1c", "2/3", "1/3", 0.5831]], "relaxed_in": "r²SCAN", "before_relaxation": {"source": "a calculated one, made by putting other elements into a structure from the Materials Project or the Crystallography Open Database and relaxing it with the learned potential PET-OMat", "space_group": "P3m1", "cell": {"a": 4.509, "c": 13.46}, "sites": [["Au", "1a", 0, 0, 0], ["Au", "1a", 0, 0, 0.2141], ["Au", "1b", "1/3", "2/3", 0.494], ["Au", "1b", "1/3", "2/3", 0.7045], ["Zn", "1a", 0, 0, 0.4184], ["In", "1b", "1/3", "2/3", 0.2915], ["In", "1b", "1/3", "2/3", 0.9221], ["Sn", "1a", 0, 0, 0.782], ["Sn", "1c", "2/3", "1/3", 0.1078], ["Sn", "1c", "2/3", "1/3", 0.5876]]}}, "notes_on_the_results": {"notes": ["The formation energy is relative to fcc Au, hcp Zn, tetragonal In and grey Sn.", "The AuZn in the mixture lies 10 meV per atom below a measured form, which is in space group Pm-3m (COD 1510322).", "No lower state came from starting with parallel spins."]}, "run_times": {"relaxation_and_ground_state": ["The learned potential PET-MAD, first guess at the structure, which DFT may not use (10 atoms): 11 s on 4 vCPUs (AMD EPYC).", "Our DFT code, r²SCAN single point, 5 runs (10 atoms): from 11 s (50 k-points, spin-polarised) to 33 s (192 k-points, spin-polarised, light settings) on 4 vCPUs, summing to 1.8 min.", "Our DFT code, r²SCAN relaxation, 2 runs (10 atoms): 20 s (225 k-points, 5 steps) and 53 s (484 k-points, 4 steps) on 4 vCPUs.", "Our DFT code, r²SCAN single point with band energies (10 atoms, 225 k-points, bands at 111 k-points): 80 s on 4 vCPUs (Intel Xeon Platinum 8488C).", "Our DFT code, r²SCAN single point with density of states (10 atoms, 144 k-points, 1,152-point k-mesh for the density of states): 26 s on 4 vCPUs (Intel Xeon 6975P-C).", "Our DFT code, r²SCAN+SOC single point with density of states (10 atoms, 144 k-points, 1,152-point k-mesh for the density of states): 4.1 min on 4 vCPUs (Intel Xeon Platinum 8375C).", "Together these used 36 vCPU-minutes."]}}